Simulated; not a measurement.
{"formula": "Rb2TlBi", "space_group": "P2_1/m", "property": "lattice thermal conductivity", "of": {"temperature_K": 600}, "method": {"name": "the phonons' Boltzmann equation with three-phonon, four-phonon and isotope scattering, and wave-like tunnelling between branches, on forces from r²SCAN+rVV10", "program": "The DFT code, phono3py 4.13 and FourPhonon 1.3, with our own scripts for the force constants", "known_error": "In our tests near 300 K, some in PBEsol, crystals that were too anharmonic for this method or had imaginary modes came out at 0.3 to 4 times the measured value."}, "notes": ["The crystal is taken as perfectly ordered, and any mixing of its elements on one kind of site, as in a solid solution, would usually lower the conductivity, and greatly if their masses differ widely.", "An element's sites are numbered in the order in which the structure lists them.", "Wavevectors q are in the reciprocal axes of the conventional cell.", "The vibrations are calculated without spin–orbit coupling, which can shift them with such heavy atoms.", "The remaining notes are on the crystal's structure and ground state.", "The ground state's two gaps alone don't show whether spin–orbit coupling has inverted the bands.", "Without spin–orbit coupling, the gap in r²SCAN+rVV10 of a compound of Pb, Bi or Po can be far wider than the real one, as it is in PbTe and Bi₂Te₃.", "With spin–orbit coupling a gap in r²SCAN+rVV10 is usually too narrow, unless the bands are inverted, so it needn't be nearer the real one than the gap without."], "caution": "Some of these results are doubtful; see the notes after them.", "values": {"conductivity_W_per_m_K": null}, "structure": {"cell": {"a": 7.432, "b": 4.839, "c": 10.586, "beta": 109.92}, "sites": [["Rb", "2e", 0.2158, 0.25, 0.428], ["Rb", "2e", 0.7266, 0.25, 0.9256], ["Tl", "2e", 0.6442, 0.25, 0.2837], ["Bi", "2e", 0.1494, 0.25, 0.7839]], "relaxed_in": "r²SCAN+rVV10", "starting_structure": "a guess, made by putting other elements into another crystal's structure, and relaxing or resizing it with learned potentials"}, "ground_state": {"method": "r²SCAN+rVV10", "program": "dft", "energy_above_hull_meV_per_atom": 0, "magnetic_order": "none"}, "notes_on_the_results": {"notes": ["The conductivity isn't settled, since in displacements as large as thermal motion's at 600 K the cubic forces are 39.3% of the harmonic ones, and we trust force constants of the lattice at rest only up to 30%. The fitted force constants give no imaginary phonon.", "Its phonons' widths are on average 10.9% of their frequencies, where we trust this perturbation theory only up to 8%. The solution itself came to 0.30 W/(m K), as a mean over directions. That and the figures below may be far off, and count as no values. In our tests, crystals that were too anharmonic mostly came out at 0.4 to 0.9 times their measured conductivities, but CuI at 4 times. The force constants were fitted to the forces in 178 randomly displaced supercells, with Born charges found by perturbation theory with r²SCAN.", "By direction, the solution came to 0.24 W/(m K) along a, 0.44 along b and 0.24 along c, and its principal values are 0.22, 0.25 and 0.44. The lowest lies 34° from the normal to a and b.", "The heat capacity is 0.92 MJ/(m³ K). In displacements as large as classical thermal motion's, the cubic forces are 39% of the harmonic ones. The strongest bonds set that figure, which says little of a loosely held atom. Over all the modes, most of which carry little heat, the phonons' widths are on average 10.9% of their frequencies. Four-phonon collisions make 18% of the scattering of those that carry the heat.", "Half of the heat is carried by phonons below 16 cm⁻¹, and nine tenths below 39, in a spectrum that reaches 104. Half is carried by free paths of over 8.5 nm, in modes that hold 1.1% of the heat capacity. Half is carried by phonons that are faster than 1.1 km/s, and half by those that live longer than 6.8 ps. These medians follow whichever modes still carry the heat, so more scattering can raise them.", "By frequency, in steps of 10 cm⁻¹ from zero, the shares of the heat are 28, 32, 21, 8, 2, 1 and 2%, with 4% above 70. By branch, counted from the lowest at each wavevector, the first 6 carry 29, 23, 26, 6, 4 and 2%, and the other 18 together 10%.", "These are the 8 modes with the largest shares of the heat on this mesh of 1,309 wavevectors, each with its number of equivalent wavevectors, its frequency, speed and lifetime, and their joint share: branch 3 at q = (0, 1/17, 0), ×2, 10 cm⁻¹, 2.3 km/s, 63 ps, 4.5%; branch 3 at q = (0, 0, 1/7), ×2, 8 cm⁻¹, 1.8 km/s, 48 ps, 2.2%; branch 3 at q = (1/11, 0, 0), ×2, 8 cm⁻¹, 2.0 km/s, 40 ps, 2.1%; branch 2 at q = (0, 1/17, 1/7), ×4, 7 cm⁻¹, 1.3 km/s, 44 ps, 1.8%; branch 3 at q = (1/11, 1/17, −1/7), ×4, 13 cm⁻¹, 1.9 km/s, 17 ps, 1.5%; branch 3 at q = (1/11, 0, −1/7), ×2, 11 cm⁻¹, 2.0 km/s, 22 ps, 1.3%; branch 2 at q = (1/11, 1/17, 0), ×4, 7 cm⁻¹, 1.4 km/s, 29 ps, 1.3%; branch 3 at q = (1/11, 1/17, 0), ×4, 13 cm⁻¹, 2.2 km/s, 11 ps, 1.2%. The modes nearest Γ also stand for the longer waves that the mesh misses, so their shares, and those of the lowest frequencies, depend on the mesh. The four-phonon rates are sampled at random, so the lifetime and share of a mode that is scattered mostly that way can be far off.", "It would be 18% higher without four-phonon scattering, the same with one isotope of each element, and the same by relaxation times, which treat every collision as resisting the flow. Tunnelling between modes gives 24% of it, or 0.07 W/(m K), which is left out of the shares of the heat above. Our own correction for the longest sound waves, which phono3py's mesh samples poorly, gives 9% of the conductivity. In grains of 100 nm, whose walls scatter every phonon, it is 0.26 W/(m K), or 87% as much. That includes 0.07 W/(m K) of tunnelling, which was calculated again with the walls' scattering added to the modes' widths. Of the heat in those grains, tunnelling aside, half is carried below 19 cm⁻¹ and nine tenths below 42, and the lowest three branches carry 74%. With tunnelling, the conductivity within such a grain is 0.21 W/(m K) along a, 0.39 along b and 0.20 along c. Tunnelling isn't calculated again for the mean values without four-phonon scattering and with one isotope of each element, but is held at 0.07 W/(m K).", "By the fitted force constants, the lowest optical mode at Γ is 23 cm⁻¹, moving the atoms mostly along a, with 54% of its kinetic energy on Tl, 34% on Bi and 12% on Rb; and the lowest mode of the waves that double the cell, at q = (1/2, 0, 1/2), is 13 cm⁻¹, moving the atoms mostly along b, with 40% of its kinetic energy on Tl, 37% on Bi and 23% on Rb (12% on Rb1 and 11% on Rb2). Under 40 cm⁻¹ the fit can be off by tens of cm⁻¹, and can hide a weak instability. A mode can be low because its atoms are heavy, so these shares needn't show which atom is held most loosely.", "At 600 K its phonons are strongly damped. Heat then also shifts their frequencies, which is left out, and can change the value by a third or more.", "A separate calculation of its harmonic spectrum, by frozen waves, found no imaginary mode at its own wavevectors."]}, "run_times": {"this_property": ["Drawing of randomly displaced supercells: 1 s on 4 vCPUs (AMD EPYC).", "r²SCAN+rVV10 single point, 182 runs: from 6 s (24 atoms, 2×2×2 k-mesh) to 40 s (40 atoms, 6 k-points) on 16 vCPUs, summing to 45 min.", "r²SCAN DFPT permittivity and Born charges with their ground state (8 atoms, 120 k-points, 280-point k-mesh for the density and further k-points of its own for the field's response): 2.6 min on 16 vCPUs (Intel Xeon).", "phono3py and FourPhonon, phonon Boltzmann transport with three-phonon scattering and randomly sampled four-phonon processes, after a fit of force constants to given forces (8 atoms, 1,309 three-phonon q-points): 4.4 min on 16 vCPUs (AMD EPYC).", "Together these used 14 vCPU-hours."]}}